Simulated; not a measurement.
{"formula": "Fr2KGa9", "space_group": "I-4m2", "property": "spin–orbit splittings at the band edges", "method": {"name": "r²SCAN with spin–orbit coupling", "program": "dft", "known_error": "In our tests on 11 semiconductors with no atom heavier than tellurium, r²SCAN's split-off energies were typically 5% under the measured ones (in Carrier and Wei, arXiv:cond-mat/0403409), while its gaps are usually too narrow, and its spin splittings have had only one test against measurement (Sakano et al., arXiv:1205.3005)."}, "notes": ["The bands, and so the gap, were made self-consistent with spin–orbit coupling, with no atom moved.", "Coordinates of k are in the reciprocal axes of the conventional cell.", "The remaining notes are on the crystal's structure and ground state.", "Nearly all the compounds of Fr from which the hull is built are copies of like elements' compounds, so a missing competing phase is likelier than usual."], "caution": "The crystal's structure or ground state is in some doubt; see the notes after the results.", "structure": {"cell": {"a": 6.422, "c": 15.047}, "sites": [["Fr", "4e", 0, 0, 0.1248], ["K", "2c", 0, 0.5, 0.25], ["Ga", "2d", 0, 0.5, 0.75], ["Ga", "8i", 0.1917, 0, 0.3604], ["Ga", "8i", 0.2914, 0, 0.5262]], "relaxed_in": "r²SCAN", "starting_structure": "a guess, made by putting other elements into another crystal's structure, with its cell estimated from like compounds, by learned potentials and a fit to DFT's volumes"}, "values": {"r²SCAN_gap_without_the_coupling_eV": 0.34, "r²SCAN_gap_with_the_coupling_eV": 0.33, "valence_top_at": "near k = (0.36, 0.36, 0)", "conduction_bottom_at": "near k = (0.38, 0.38, 1)", "valence_spin_splitting_meV": 5, "conduction_spin_splitting_meV": 23}, "ground_state": {"method": "r²SCAN", "program": "dft", "energy_above_hull_meV_per_atom": 0, "magnetic_order": "none"}, "notes_on_the_results": {"notes": ["Without the coupling, neither edge is a threefold level that lies clear of the other bands, so no split-off energy is given.", "Spins at the valence edge: the band's two branches lie 4.6 meV apart. The edge lies 0.195 Å⁻¹ from the zone-boundary point k = (0.5, 0.5, 0), where time reversal makes them meet, and 590 meV higher than the band there. That is more than the splitting, so the edge has been moved by something else, and no linear coefficient describes it. Close to that point the band's branches part by 2αk, with α of 0.46 eV Å across [0 0 1] and 0.30 along it, which doesn't count as the edge's.", "Spins at the conduction edge: the band's two branches lie 23 meV apart. The edge lies 0.166 Å⁻¹ from the zone-boundary point k = (0.5, 0.5, 0), where time reversal makes them meet, and 138 meV lower than the band there. That is more than the splitting, so the edge has been moved by something else, and no linear coefficient describes it. Close to that point the band's branches part by 2αk, with α of 0.13 eV Å along [0 0 1], 0.07 along [1 1 0], and next to nothing at right angles to both, which doesn't count as the edge's.", "The remaining notes are on the crystal's structure and ground state.", "In r²SCAN, a gap as narrow as this crystal's is often half the real one, or less."]}, "run_times": {"this_property": ["r²SCAN+SOC single point with band energies (12 atoms, 75 k-points, with a search for the band edges over many further k-points): 8.4 min on 16 vCPUs (Intel Xeon)."]}}